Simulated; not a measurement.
{"formula": "Ca2MgFeO6", "space_group": "C2/m", "property": "plasma frequency and Fermi velocity", "method": {"name": "r²SCAN+U (U = 2.5 eV on Fe)", "program": "The DFT code and BoltzTraP2 26.3.1", "known_error": "In our tests on 28 metals, its plasma frequencies missed the measured ones by 13% in the median and were mostly too high, most of all in the magnets Fe and FeSn, at 1.7 and 2.6 times the measured."}, "notes": ["BoltzTraP2 interpolated the bands from 2457 irreducible k-points. The sums over the Fermi surface are at 300 K, without spin–orbit coupling. The plasma frequency is Drude's, unscreened. All electrons are taken to have one mean free path λ, which isn't calculated. Correlations that make electrons heavier are left out.", "These figures depend on the U, and this method can leave a real Mott insulator metallic.", "These are the figures of the magnetic order that is given, and can change much with that order.", "The remaining notes are on the crystal's structure and ground state.", "r²SCAN+U can choose the wrong magnetic order, or give one to a crystal that really has none."], "caution": "The crystal's structure or ground state is in some doubt; see the notes after the results.", "values": {"plasma_frequency_eV": 1.54, "rms_fermi_velocity_1e5_m_per_s": 1.56, "resistivity_times_mean_free_path_1e-16_ohm_m2": 34.9, "lowest_plasma_frequency_eV": 1.32, "highest_plasma_frequency_eV": 1.7, "resistivity_times_mean_free_path_along_best_axis_1e-16_ohm_m2": 30.5, "resistivity_times_mean_free_path_along_worst_axis_1e-16_ohm_m2": 42.2, "spin_polarisation_of_current_percent": -100}, "structure": {"cell": {"a": 9.26, "b": 5.334, "c": 5.394, "beta": 125.38}, "sites": [["Ca", "4i", 0.2489, 0, 0.7428], ["Mg", "2a", 0, 0, 0], ["Fe", "2d", 0, 0.5, 0.5], ["O", "4i", 0.2629, 0, 0.1918], ["O", "8j", 0.0377, 0.26, 0.3015]], "relaxed_in": "r²SCAN+U (U = 2.5 eV on Fe)", "starting_structure": "a calculated one from the Alexandria database"}, "ground_state": {"method": "r²SCAN+U", "program": "dft", "energy_above_hull_meV_per_atom": 109, "magnetic_order": "ferromagnetic"}, "notes_on_the_results": {"notes": ["The plasma frequency is 1.70 eV along b, 1.58 at 13° from c and 1.32 at 13° from the normal to the bc plane, with a root mean square of 1.54.", "The resistivity times λ is 30.5 × 10⁻¹⁶ Ω m² along b, 33.9 at 18° from c and 42.2 at 18° from the normal to the bc plane, with a harmonic mean of 34.9.", "The mean plasma frequency is 0.00 eV for the majority spin and 1.54 eV for the minority spin, which add in squares. In these sums the two spins have 0.00 and 0.41 states per eV and atom. With one relaxation time, the current's spin polarisation is 100%, in favour of the minority spin.", "The remaining notes are on the crystal's structure and ground state.", "The crystal's relaxation began in space group I4/m with 10 atoms in the primitive cell, and didn't keep that symmetry.", "The ground state's Fermi level lies about 0.4 eV below a gap of about 1.0 eV, with 1 hole between them for every 10 atoms.", "The crystal comes out as a metal with its U, which suits insulators: a U favours moments, and an order of charges or orbitals that would open a gap can be missed."]}, "run_times": {"this_property": ["r²SCAN+U single point with band energies, 7 runs (10 atoms, 9×9×9 k-mesh, spin-polarised): from 32 s (bands at 320 k-points) to 55 s (bands at 819 k-points) on 16 vCPUs (AMD EPYC), summing to 4.5 min.", "BoltzTraP2, band interpolation and Boltzmann transport, 3 runs (10 atoms, 10 bands): from 4 s (365 irreducible k-points) to 26 s (2,457 irreducible k-points) on 4 vCPUs (Intel Xeon), summing to 36 s.", "Together these used 75 vCPU-minutes."]}}